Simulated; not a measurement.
{"formula": "WFeP8", "space_group": "P-31c", "property": "Bader charges", "method": {"name": "r²SCAN, with Bader's analysis of the density", "program": "our DFT code", "known_error": "In our tests on over 100 crystals, our DFT code's and VASP's mean charges of an element differed by 0.01 e in the median, and by about 0.3 e at most, in perchlorates, where our DFT code's match a calculation with all the electrons."}, "notes": ["A Bader charge is not an oxidation state: in a salt it's usually smaller, and in an alloy it also counts how the atoms share the space.", "Our own script averages the atoms' charges, and gives any maximum of the density on a bond between two like atoms of a non-metal or metalloid to those atoms.", "Electrons between the atoms, as in an electride, count as an atom's unless the density has a maximum there.", "The values leave out spin–orbit coupling.", "The remaining notes are on the crystal's structure and ground state.", "r²SCAN puts the magnetic metals Cr, Fe and Co too low in energy beside many of their compounds, so one that has been made can seem unstable, most of all where that element is among its competing phases."], "caution": "The crystal's structure or ground state is in some doubt; see the notes after the results.", "structure": {"cell": {"a": 6.168, "c": 8.731}, "sites": [["W", "2c", "1/3", "2/3", 0.25], ["Fe", "2b", 0, 0, 0], ["P", "4f", "1/3", "2/3", 0.5347], ["P", "12i", 0.0432, 0.3135, 0.6484]], "relaxed_in": "r²SCAN", "starting_structure": "a guess, made by putting other elements into another crystal's structure, and relaxing or resizing it with learned potentials"}, "values": {"mean_charges_e": {"W": 0.97, "Fe": 0.35, "P": -0.16}, "mean_basin_volumes_Å3": {"W": 14.5, "Fe": 9.8, "P": 14.9}}, "ground_state": {"method": "r²SCAN", "program": "our DFT code", "energy_above_hull_meV_per_atom": 66, "magnetic_order": "none"}, "notes_on_the_results": {"notes": ["The remaining notes are on the crystal's structure and ground state.", "The ground state's bands, in r²SCAN, touch or overlap only slightly, and that functional can close a real gap."]}, "run_times": {"this_property": ["Our DFT code, r²SCAN single point with Bader charges (20 atoms, 384 k-points): 30 s on 16 vCPUs (AMD EPYC)."]}}